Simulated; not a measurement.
{"formula": "K4Np3VS8", "space_group": "R-3m", "property": "Bader charges", "method": {"name": "r²SCAN+rVV10, with Bader's analysis of the density", "program": "our DFT code", "known_error": "In our tests on over 100 crystals, our DFT code's and VASP's mean charges of an element differed by 0.01 e in the median, and by about 0.3 e at most, in perchlorates, where our DFT code's match a calculation with all the electrons."}, "notes": ["A Bader charge is not an oxidation state: in a salt it's usually smaller, and in an alloy it also counts how the atoms share the space.", "Our own script averages the atoms' charges, and gives any maximum of the density on a bond between two like atoms of a non-metal or metalloid to those atoms.", "Electrons between the atoms, as in an electride, count as an atom's unless the density has a maximum there.", "The values leave out spin–orbit coupling.", "The remaining notes are on the crystal's structure and ground state.", "A partly filled 5f shell has several states in r²SCAN, and a calculation can end in one that is up to 0.1 eV per atom above the lowest, with another gap and another ranking of the magnetic orders.", "The ground state's moments on neptunium are the spins alone, without the orbital moments that spin–orbit coupling brings. The real moments on neptunium, and their order, may be quite different, or they may vanish.", "Without a U, r²SCAN+rVV10 can turn an insulating sulfide or selenide with moments into a metal, as r²SCAN did GaV₄S₈ in our tests, though most such metals had no gap in HSE06 either.", "r²SCAN+rVV10 can give a metal moments that are too large, or that the real one lacks, and can choose the wrong order."], "caution": "The crystal's structure or ground state is in some doubt; see the notes after the results.", "structure": {"cell": {"a": 7.998, "c": 21.874}, "sites": [["K", "3a", 0, 0, 0], ["K", "9e", 0.5, 0, 0], ["Np", "9d", 0.5, 0, 0.5], ["V", "3b", 0, 0, 0.5], ["S", "6c", 0, 0, 0.237], ["S", "18h", 0.1606, 0.8394, 0.5669]], "relaxed_in": "r²SCAN+rVV10", "starting_structure": "a calculated one from the Alexandria database"}, "values": {"mean_charges_e": {"K": 0.8, "Np": 1.92, "V": 1.36, "S": -1.29}, "mean_basin_volumes_Å3": {"K": 20.6, "Np": 20.2, "V": 12.7, "S": 31.0}}, "ground_state": {"method": "r²SCAN+rVV10", "program": "our DFT code", "energy_above_hull_meV_per_atom": 20, "magnetic_order": "ferromagnetic", "kind_of_order_is_decided_in_this_method": false}, "notes_on_the_results": {"notes": ["The remaining notes are on the crystal's structure and ground state.", "The magnetic order is undecided, since the lowest states are too close to rank with confidence.", "The ground state's Fermi level lies about 0.3 eV below a gap of about 0.7 eV, with 1 hole between them for every 16 atoms. r²SCAN puts the filled 5f levels of neptunium too high and the empty ones too low, which can close a gap, and then makes its magnetic order unreliable."]}, "run_times": {"this_property": ["Our DFT code, r²SCAN+rVV10 single point with Bader charges (16 atoms, 784 k-points, spin-polarised): 4.0 min on 16 vCPUs (Intel Xeon)."]}}